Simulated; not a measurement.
{"material": "amorphous La₀.₆Al₀.₄O₁.₅ on 4H-SiC", "family": "amorphous insulators on GaN and silicon carbide", "design": {"channel": "4H-SiC", "host": "La", "guest": "Al", "share": 0.4, "nitrogen": 0}, "what": "one periodic stack of amorphous La₀.₆Al₀.₄O₁.₅ and 4H-SiC(0001), with two interfaces", "formula": "Al15La23C120H24O69Si120", "method": "Quenched from the melt with the learned potential PET-MAD, and partly relaxed in r²SCAN with the channel's inner planes held. The barriers use this stack's line-up, HSE06 edges for the channel, and dielectric-dependent PBE0 edges for the vibrating glass. The channel is two mirrored halves, whose backs are capped with hydrogen and face each other across a gap.", "check_against_measurements": {"summary": "Barriers for holes were compared with 18 photoemission values from three groups, mostly of simple oxides on GaN. A change of insulator within one group's values was 0.63 eV off, against 1.03 eV for predicting no change, but among the metal oxides alone it was hardly better than predicting no change. Barriers for electrons failed the same check (1.6 eV off, no better than no change), and oxynitrides, the interface's own dipole and the other properties are unchecked.", "properties": {"barrier for holes": {"bar": "missed, with an error in a change of 0.63 eV, where 0.5 was allowed and predicting no change gives 1.03", "least_change_taken_as_resolved": "0.65 eV"}}, "failed": {"barrier for electrons": "an error in a change of 1.63 eV, against a bar of 0.50 and 1.60 for predicting no change"}}, "known_limit": "Against 12 measured cases on GaN and SiC, ten of this method's conduction edges were within about 0.8 eV, as often high as low. MgO's was about 3 eV too low, and that of an oxide of Al and Ti 1.5 eV too high. So a change in the barrier for electrons between insulators was no better than predicting none.", "caveats": ["By our own rule, a cell is partly crystallised if its cations' strongest Bragg peak is over half a perfect crystal's. Glassy ones have 0.15 to 0.4 of it, and some lie between.", "The hybrid's gaps of these glasses can miss those of real films by about 2 eV either way. Silica's is 9.9 eV against a measured 8.9 (Afanas'ev and Stesmans, 2000), and MgO's barriers on GaN are 2.3 eV for holes and 0.1 for electrons, against a measured 1.2 and 2.8 (Supardan and colleagues, 2019)."], "quench_ps": 13.8, "partly_crystallised": false, "strongest_bragg_peak_of_the_cations": 0.239, "barriers_ev": {"electrons": 1.069, "holes": 1.762}, "r2scan_gap_at_one_k_point_ev": 2.026, "largest_force_left_ev_angstrom": 0.102, "structure_from_learned_potential": {"lattice_angstrom": [[9.228, 5.328, 0.0], [-9.228, 5.328, 0.0], [0.0, 0.0, 46.049]], "sites_fractional": [["Si", 0.0044, 0.5028, 0.5957], ["Si", 0.1772, 0.8359, 0.596], ["Si", 0.0015, 0.9951, 0.5971], ["Si", 0.1639, 0.3286, 0.5954], ["Si", 0.3363, 0.6652, 0.596], ["Si", 0.3333, 0.1658, 0.5949], ["Si", 0.5021, 0.5011, 0.593], ["Si", 0.6684, 0.835, 0.5958], ["Si", 0.503, 0.0067, 0.5947], ["Si", 0.6707, 0.3336, 0.594], ["Si", 0.8313, 0.6642, 0.5952], ["Si", 0.8365, 0.1695, 0.5962], ["C", 0.1722, 0.6683, 0.5819], ["C", 0.3353, 0.0024, 0.5809], ["C", 0.1662, 0.1635, 0.5817], ["C", 0.333, 0.4979, 0.5813], ["C", 0.5008, 0.8356, 0.5822], ["C", 0.5012, 0.3331, 0.5814], ["C", 0.6675, 0.6681, 0.5807], ["C", 0.8364, 0.0005, 0.5828], ["C", 0.6701, 0.1675, 0.5807], ["C", 0.8363, 0.5007, 0.5812], ["C", 0.0041, 0.8303, 0.5826], ["C", 0.0015, 0.3349, 0.5814], ["Si", 0.1677, 0.667, 0.5408], ["Si", 0.333, 0.0001, 0.5402], ["Si", 0.166, 0.1657, 0.5408], ["Si", 0.3327, 0.4997, 0.5404], ["Si", 0.4999, 0.8337, 0.5409], ["Si", 0.5004, 0.3331, 0.5402], ["Si", 0.667, 0.6674, 0.5402], ["Si", 0.834, 0.0002, 0.5413], ["Si", 0.6676, 0.1672, 0.5403], ["Si", 0.8337, 0.4996, 0.5405], ["Si", 0.001, 0.8329, 0.5412], ["Si", 0.0001, 0.3335, 0.5407], ["C", 0.1667, 0.5, 0.5269], ["C", 0.3333, 0.8333, 0.5269], ["C", 0.1667, 1.0, 0.5269], ["C", 0.3333, 0.3333, 0.5269], ["C", 0.5, 0.6667, 0.5269], ["C", 0.5, 0.1667, 0.5269], ["C", 0.6667, 0.5, 0.5269], ["C", 0.8333, 0.8333, 0.5269], ["C", 0.6667, 1.0, 0.5269], ["C", 0.8333, 0.3333, 0.5269], ["C", 0.0, 0.6667, 0.5269], ["C", 0.0, 0.1667, 0.5269], ["Si", 0.1667, 0.5, 0.4858], ["Si", 0.3333, 0.8333, 0.4858], ["Si", 0.1667, 1.0, 0.4858], ["Si", 0.3333, 0.3333, 0.4858], ["Si", 0.5, 0.6667, 0.4858], ["Si", 0.5, 0.1667, 0.4858], ["Si", 0.6667, 0.5, 0.4858], ["Si", 0.8333, 0.8333, 0.4858], ["Si", 0.6667, 1.0, 0.4858], ["Si", 0.8333, 0.3333, 0.4858], ["Si", 0.0, 0.6667, 0.4858], ["Si", 0.0, 0.1667, 0.4858], ["C", 0.1667, 0.6667, 0.4721], ["C", 0.3333, 0.0, 0.4721], ["C", 0.1667, 0.1667, 0.4721], ["C", 0.3333, 0.5, 0.4721], ["C", 0.5, 0.8333, 0.4721], ["C", 0.5, 0.3333, 0.4721], ["C", 0.6667, 0.6667, 0.4721], ["C", 0.8333, 0.0, 0.4721], ["C", 0.6667, 0.1667, 0.4721], ["C", 0.8333, 0.5, 0.4721], ["C", 0.0, 0.8333, 0.4721], ["C", 0.0, 0.3333, 0.4721], ["Si", 0.1667, 0.6667, 0.4311], ["Si", 0.3333, 0.0, 0.4311], ["Si", 0.1667, 0.1667, 0.4311], ["Si", 0.3333, 0.5, 0.4311], ["Si", 0.5, 0.8333, 0.4311], ["Si", 0.5, 0.3333, 0.4311], ["Si", 0.6667, 0.6667, 0.4311], ["Si", 0.8333, 0.0, 0.4311], ["Si", 0.6667, 0.1667, 0.4311], ["Si", 0.8333, 0.5, 0.4311], ["Si", 0.0, 0.8333, 0.4311], ["Si", 0.0, 0.3333, 0.4311], ["C", 1.0, 0.5, 0.4175], ["C", 0.1667, 0.8333, 0.4175], ["C", 0.0, 0.0, 0.4175], ["C", 0.1667, 0.3333, 0.4175], ["C", 0.3333, 0.6667, 0.4175], ["C", 0.3333, 0.1667, 0.4175], ["C", 0.5, 0.5, 0.4175], ["C", 0.6667, 0.8333, 0.4175], ["C", 0.5, 1.0, 0.4175], ["C", 0.6667, 0.3333, 0.4175], ["C", 0.8333, 0.6667, 0.4175], ["C", 0.8333, 0.1667, 0.4175], ["Si", 1.0, 0.5, 0.3764], ["Si", 0.1667, 0.8333, 0.3764], ["Si", 0.0, 0.0, 0.3764], ["Si", 0.1667, 0.3333, 0.3764], ["Si", 0.3333, 0.6667, 0.3764], ["Si", 0.3333, 0.1667, 0.3764], ["Si", 0.5, 0.5, 0.3764], ["Si", 0.6667, 0.8333, 0.3764], ["Si", 0.5, 1.0, 0.3764], ["Si", 0.6667, 0.3333, 0.3764], ["Si", 0.8333, 0.6667, 0.3764], ["Si", 0.8333, 0.1667, 0.3764], ["C", 0.1667, 0.6667, 0.3627], ["C", 0.3333, 0.0, 0.3627], ["C", 0.1667, 0.1667, 0.3627], ["C", 0.3333, 0.5, 0.3627], ["C", 0.5, 0.8333, 0.3627], ["C", 0.5, 0.3333, 0.3627], ["C", 0.6667, 0.6667, 0.3627], ["C", 0.8333, 0.0, 0.3627], ["C", 0.6667, 0.1667, 0.3627], ["C", 0.8333, 0.5, 0.3627], ["C", 0.0, 0.8333, 0.3627], ["C", 0.0, 0.3333, 0.3627], ["H", 0.1667, 0.6667, 0.3395], ["H", 0.3333, 0.0, 0.3395], ["H", 0.1667, 0.1667, 0.3395], ["H", 0.3333, 0.5, 0.3395], ["H", 0.5, 0.8333, 0.3395], ["H", 0.5, 0.3333, 0.3395], ["H", 0.6667, 0.6667, 0.3395], ["H", 0.8333, 0.0, 0.3395], ["H", 0.6667, 0.1667, 0.3395], ["H", 0.8333, 0.5, 0.3395], ["H", 0.0, 0.8333, 0.3395], ["H", 0.0, 0.3333, 0.3395], ["Si", 0.9985, 0.5021, 0.0008], ["Si", 0.1648, 0.836, 0.9988], ["Si", 0.9999, 0.0008, 0.9987], ["Si", 0.1648, 0.3357, 0.0004], ["Si", 0.3334, 0.6713, 0.0022], ["Si", 0.3327, 0.1768, 0.0003], ["Si", 0.4956, 0.5035, 0.0017], ["Si", 0.6659, 0.8359, 0.9993], ["Si", 0.4983, 0.0028, 0.0007], ["Si", 0.6643, 0.3396, 0.0001], ["Si", 0.8323, 0.6702, 0.0013], ["Si", 0.8346, 0.1716, 0.9972], ["C", 0.1658, 0.6701, 0.0136], ["C", 0.3317, 0.0047, 0.0127], ["C", 0.1634, 0.1689, 0.0135], ["C", 0.3302, 0.5028, 0.0144], ["C", 0.5002, 0.8368, 0.0141], ["C", 0.5, 0.3386, 0.0146], ["C", 0.6654, 0.6703, 0.014], ["C", 0.8329, 0.0033, 0.0119], ["C", 0.6668, 0.1713, 0.0119], ["C", 0.8328, 0.5027, 0.0138], ["C", 0.9996, 0.8354, 0.0134], ["C", 0.998, 0.335, 0.0135], ["Si", 0.1664, 0.6674, 0.0549], ["Si", 0.3328, 0.0008, 0.0543], ["Si", 0.1656, 0.1668, 0.0546], ["Si", 0.3326, 0.5002, 0.0553], ["Si", 0.5003, 0.8339, 0.0551], ["Si", 0.5002, 0.334, 0.0552], ["Si", 0.6667, 0.6677, 0.055], ["Si", 0.8335, 0.0009, 0.0539], ["Si", 0.6671, 0.1677, 0.0541], ["Si", 0.8332, 0.5002, 0.055], ["Si", 0.0002, 0.8339, 0.0546], ["Si", 0.9993, 0.3329, 0.0546], ["C", 0.1667, 0.5, 0.0682], ["C", 0.3333, 0.8333, 0.0682], ["C", 0.1667, 1.0, 0.0682], ["C", 0.3333, 0.3333, 0.0682], ["C", 0.5, 0.6667, 0.0682], ["C", 0.5, 0.1667, 0.0682], ["C", 0.6667, 0.5, 0.0682], ["C", 0.8333, 0.8333, 0.0682], ["C", 0.6667, 1.0, 0.0682], ["C", 0.8333, 0.3333, 0.0682], ["C", 0.0, 0.6667, 0.0682], ["C", 0.0, 0.1667, 0.0682], ["Si", 0.1667, 0.5, 0.1094], ["Si", 0.3333, 0.8333, 0.1094], ["Si", 0.1667, 1.0, 0.1094], ["Si", 0.3333, 0.3333, 0.1094], ["Si", 0.5, 0.6667, 0.1094], ["Si", 0.5, 0.1667, 0.1094], ["Si", 0.6667, 0.5, 0.1094], ["Si", 0.8333, 0.8333, 0.1094], ["Si", 0.6667, 1.0, 0.1094], ["Si", 0.8333, 0.3333, 0.1094], ["Si", 0.0, 0.6667, 0.1094], ["Si", 0.0, 0.1667, 0.1094], ["C", 0.1667, 0.6667, 0.1231], ["C", 0.3333, 0.0, 0.1231], ["C", 0.1667, 0.1667, 0.1231], ["C", 0.3333, 0.5, 0.1231], ["C", 0.5, 0.8333, 0.1231], ["C", 0.5, 0.3333, 0.1231], ["C", 0.6667, 0.6667, 0.1231], ["C", 0.8333, 0.0, 0.1231], ["C", 0.6667, 0.1667, 0.1231], ["C", 0.8333, 0.5, 0.1231], ["C", 0.0, 0.8333, 0.1231], ["C", 0.0, 0.3333, 0.1231], ["Si", 0.1667, 0.6667, 0.164], ["Si", 0.3333, 0.0, 0.164], ["Si", 0.1667, 0.1667, 0.164], ["Si", 0.3333, 0.5, 0.164], ["Si", 0.5, 0.8333, 0.164], ["Si", 0.5, 0.3333, 0.164], ["Si", 0.6667, 0.6667, 0.164], ["Si", 0.8333, 0.0, 0.164], ["Si", 0.6667, 0.1667, 0.164], ["Si", 0.8333, 0.5, 0.164], ["Si", 0.0, 0.8333, 0.164], ["Si", 0.0, 0.3333, 0.164], ["C", 1.0, 0.5, 0.1776], ["C", 0.1667, 0.8333, 0.1776], ["C", 0.0, 0.0, 0.1776], ["C", 0.1667, 0.3333, 0.1776], ["C", 0.3333, 0.6667, 0.1776], ["C", 0.3333, 0.1667, 0.1776], ["C", 0.5, 0.5, 0.1776], ["C", 0.6667, 0.8333, 0.1776], ["C", 0.5, 1.0, 0.1776], ["C", 0.6667, 0.3333, 0.1776], ["C", 0.8333, 0.6667, 0.1776], ["C", 0.8333, 0.1667, 0.1776], ["Si", 1.0, 0.5, 0.2187], ["Si", 0.1667, 0.8333, 0.2187], ["Si", 0.0, 0.0, 0.2187], ["Si", 0.1667, 0.3333, 0.2187], ["Si", 0.3333, 0.6667, 0.2187], ["Si", 0.3333, 0.1667, 0.2187], ["Si", 0.5, 0.5, 0.2187], ["Si", 0.6667, 0.8333, 0.2187], ["Si", 0.5, 1.0, 0.2187], ["Si", 0.6667, 0.3333, 0.2187], ["Si", 0.8333, 0.6667, 0.2187], ["Si", 0.8333, 0.1667, 0.2187], ["C", 0.1667, 0.6667, 0.2324], ["C", 0.3333, 0.0, 0.2324], ["C", 0.1667, 0.1667, 0.2324], ["C", 0.3333, 0.5, 0.2324], ["C", 0.5, 0.8333, 0.2324], ["C", 0.5, 0.3333, 0.2324], ["C", 0.6667, 0.6667, 0.2324], ["C", 0.8333, 0.0, 0.2324], ["C", 0.6667, 0.1667, 0.2324], ["C", 0.8333, 0.5, 0.2324], ["C", 0.0, 0.8333, 0.2324], ["C", 0.0, 0.3333, 0.2324], ["H", 0.1667, 0.6667, 0.2556], ["H", 0.3333, 0.0, 0.2556], ["H", 0.1667, 0.1667, 0.2556], ["H", 0.3333, 0.5, 0.2556], ["H", 0.5, 0.8333, 0.2556], ["H", 0.5, 0.3333, 0.2556], ["H", 0.6667, 0.6667, 0.2556], ["H", 0.8333, 0.0, 0.2556], ["H", 0.6667, 0.1667, 0.2556], ["H", 0.8333, 0.5, 0.2556], ["H", 0.0, 0.8333, 0.2556], ["H", 0.0, 0.3333, 0.2556], ["O", 0.0259, 0.4143, 0.8585], ["O", 0.5276, 0.0103, 0.8558], ["O", 0.6639, 0.3642, 0.9641], ["O", 0.3364, 0.2008, 0.9656], ["Al", 0.3621, 0.9708, 0.6566], ["Al", 0.5805, 0.0308, 0.8926], ["O", 0.6462, 0.8304, 0.9636], ["Al", 0.9176, 0.1089, 0.7867], ["La", 0.9775, 0.7623, 0.9233], ["O", 0.2275, 0.1712, 0.9019], ["O", 0.2001, 0.966, 0.8185], ["La", 0.1393, 0.4534, 0.6671], ["O", 0.2274, 0.7433, 0.707], ["O", 0.3656, 0.2859, 0.8313], ["O", 0.2946, 0.704, 0.8294], ["O", 0.8315, 0.1791, 0.631], ["O", 0.2238, 0.925, 0.7532], ["O", 0.3917, 0.5446, 0.8731], ["La", 0.1966, 0.6609, 0.879], ["O", 0.3399, 0.1734, 0.6308], ["La", 0.7825, 0.3407, 0.7775], ["O", 0.8164, 0.6588, 0.9655], ["O", 0.9753, 0.2161, 0.6914], ["La", 0.5129, 0.8299, 0.7128], ["O", 0.7385, 0.5167, 0.7271], ["O", 0.0266, 0.1873, 0.818], ["O", 0.5059, 0.6504, 0.6837], ["O", 0.4954, 0.5063, 0.9662], ["O", 0.9517, 0.5567, 0.9059], ["La", 0.6427, 0.7345, 0.8843], ["O", 0.929, 0.4822, 0.6835], ["Al", 0.4974, 0.8353, 0.9493], ["O", 0.323, 0.6929, 0.7614], ["O", 0.751, 0.9727, 0.7251], ["Al", 0.9407, 0.4912, 0.8369], ["O", 0.0171, 0.5199, 0.6306], ["O", 0.2059, 0.4715, 0.7208], ["O", 0.5018, 0.992, 0.6821], ["O", 0.2053, 0.8797, 0.8952], ["O", 0.9969, 0.827, 0.7089], ["La", 0.9883, 0.7063, 0.662], ["La", 0.2964, 0.1478, 0.7795], ["La", 0.8302, 0.1726, 0.8461], ["O", 0.0226, 0.6762, 0.8432], ["O", 0.5401, 0.1622, 0.9054], ["La", 0.4922, 0.432, 0.7135], ["O", 0.7323, 0.6485, 0.852], ["O", 0.5485, 0.6415, 0.7445], ["O", 0.3337, 0.6731, 0.9646], ["O", 0.0063, 0.9824, 0.632], ["O", 0.2088, 0.8473, 0.6318], ["O", 0.7562, 0.3611, 0.8323], ["Al", 0.866, 0.1597, 0.7225], ["O", 0.7543, 0.1114, 0.7951], ["O", 0.57, 0.3402, 0.6725], ["La", 0.9193, 0.8392, 0.8285], ["O", 0.3154, 0.3411, 0.6756], ["La", 0.97, 0.1065, 0.9254], ["Al", 0.1673, 0.512, 0.9514], ["O", 0.1551, 0.3167, 0.6303], ["La", 0.2347, 0.4311, 0.8291], ["Al", 0.6511, 0.5193, 0.9514], ["O", 0.4992, 0.5012, 0.6295], ["Al", 0.8651, 0.4648, 0.7184], ["La", 0.1094, 0.1099, 0.6728], ["Al", 0.4126, 0.5923, 0.7706], ["La", 0.7053, 0.2219, 0.6648], ["O", 0.9046, 0.9415, 0.7827], ["O", 0.8427, 0.1835, 0.9616], ["Al", 0.4367, 0.3368, 0.6504], ["O", 0.1855, 0.4908, 0.9155], ["O", 0.4924, 0.6281, 0.8051], ["Al", 0.1707, 0.3259, 0.7437], ["O", 0.2451, 0.985, 0.6825], ["O", 0.5022, 0.0328, 0.6295], ["O", 0.0095, 0.5045, 0.9648], ["O", 0.497, 0.8608, 0.9118], ["O", 0.0029, 0.9933, 0.9634], ["O", 0.6522, 0.8159, 0.6307], ["O", 0.2755, 0.409, 0.7755], ["La", 0.6048, 0.4765, 0.8187], ["O", 0.6322, 0.533, 0.9149], ["La", 0.5328, 0.864, 0.8164], ["La", 0.8205, 0.761, 0.7467], ["La", 0.3328, 0.0418, 0.9342], ["Al", 0.1821, 0.6117, 0.734], ["La", 0.3274, 0.0868, 0.8592], ["O", 0.0081, 0.4755, 0.8025], ["La", 0.3554, 0.4066, 0.9146], ["O", 0.7737, 0.1248, 0.8975], ["O", 0.171, 0.3563, 0.9646], ["O", 0.7285, 0.9081, 0.8439], ["La", 0.1362, 0.729, 0.7943], ["O", 0.2531, 0.2277, 0.733], ["O", 0.8443, 0.6557, 0.7917], ["Al", 0.511, 0.6644, 0.6465], ["O", 0.8821, 0.8939, 0.9024], ["O", 0.8181, 0.6531, 0.63], ["O", 0.3481, 0.6526, 0.6319], ["O", 0.9854, 0.2173, 0.7542], ["Al", 0.1832, 0.8837, 0.7161], ["O", 0.4919, 0.9841, 0.9649], ["O", 0.0045, 0.552, 0.7452], ["La", 0.8, 0.3395, 0.9238], ["O", 0.162, 0.8338, 0.9634], ["O", 0.784, 0.2711, 0.7248], ["O", 0.543, 0.2993, 0.7789]]}, "structure_after_r2scan": {"lattice_angstrom": [[9.228, 5.328, 0.0], [-9.228, 5.328, 0.0], [0.0, 0.0, 46.049]], "sites_fractional": [["Si", 0.0067, 0.5006, 0.5959], ["Si", 0.1748, 0.8325, 0.5961], ["Si", 0.001, 0.9944, 0.5971], ["Si", 0.1644, 0.3269, 0.5953], ["Si", 0.336, 0.6635, 0.5962], ["Si", 0.3296, 0.1618, 0.5945], ["Si", 0.5016, 0.5009, 0.5931], ["Si", 0.6677, 0.8337, 0.5961], ["Si", 0.4996, 0.0034, 0.5951], ["Si", 0.6698, 0.3331, 0.5871], ["Si", 0.8308, 0.6645, 0.5955], ["Si", 0.8373, 0.1693, 0.5964], ["C", 0.1717, 0.6664, 0.5818], ["C", 0.3337, 0.9998, 0.5809], ["C", 0.1653, 0.1622, 0.5812], ["C", 0.333, 0.4969, 0.5813], ["C", 0.5005, 0.8349, 0.5824], ["C", 0.5004, 0.3318, 0.5814], ["C", 0.6673, 0.6671, 0.5808], ["C", 0.8352, 0.9999, 0.583], ["C", 0.6682, 0.1655, 0.581], ["C", 0.837, 0.5, 0.5815], ["C", 0.0029, 0.829, 0.5826], ["C", 0.0015, 0.3333, 0.5814], ["Si", 0.1682, 0.6666, 0.5409], ["Si", 0.3322, 0.999, 0.5404], ["Si", 0.1655, 0.165, 0.5407], ["Si", 0.3327, 0.4999, 0.5406], ["Si", 0.4994, 0.8333, 0.5411], ["Si", 0.4993, 0.3329, 0.5394], ["Si", 0.667, 0.6677, 0.5403], ["Si", 0.8342, 0.0001, 0.5415], ["Si", 0.6671, 0.1658, 0.5396], ["Si", 0.8348, 0.5005, 0.5398], ["Si", 0.0008, 0.8328, 0.5413], ["Si", 0.0006, 0.3332, 0.5408], ["C", 0.1667, 0.5, 0.5269], ["C", 0.3333, 0.8333, 0.5269], ["C", 0.1667, 1.0, 0.5269], ["C", 0.3333, 0.3333, 0.5269], ["C", 0.5, 0.6667, 0.5269], ["C", 0.5, 0.1667, 0.5269], ["C", 0.6667, 0.5, 0.5269], ["C", 0.8333, 0.8333, 0.5269], ["C", 0.6667, 1.0, 0.5269], ["C", 0.8333, 0.3333, 0.5269], ["C", 0.0, 0.6667, 0.5269], ["C", 0.0, 0.1667, 0.5269], ["Si", 0.1667, 0.5, 0.4858], ["Si", 0.3333, 0.8333, 0.4858], ["Si", 0.1667, 1.0, 0.4858], ["Si", 0.3333, 0.3333, 0.4858], ["Si", 0.5, 0.6667, 0.4858], ["Si", 0.5, 0.1667, 0.4858], ["Si", 0.6667, 0.5, 0.4858], ["Si", 0.8333, 0.8333, 0.4858], ["Si", 0.6667, 1.0, 0.4858], ["Si", 0.8333, 0.3333, 0.4858], ["Si", 0.0, 0.6667, 0.4858], ["Si", 0.0, 0.1667, 0.4858], ["C", 0.1667, 0.6667, 0.4721], ["C", 0.3333, 0.0, 0.4721], ["C", 0.1667, 0.1667, 0.4721], ["C", 0.3333, 0.5, 0.4721], ["C", 0.5, 0.8333, 0.4721], ["C", 0.5, 0.3333, 0.4721], ["C", 0.6667, 0.6667, 0.4721], ["C", 0.8333, 0.0, 0.4721], ["C", 0.6667, 0.1667, 0.4721], ["C", 0.8333, 0.5, 0.4721], ["C", 0.0, 0.8333, 0.4721], ["C", 0.0, 0.3333, 0.4721], ["Si", 0.1667, 0.6667, 0.4311], ["Si", 0.3333, 0.0, 0.4311], ["Si", 0.1667, 0.1667, 0.4311], ["Si", 0.3333, 0.5, 0.4311], ["Si", 0.5, 0.8333, 0.4311], ["Si", 0.5, 0.3333, 0.4311], ["Si", 0.6667, 0.6667, 0.4311], ["Si", 0.8333, 0.0, 0.4311], ["Si", 0.6667, 0.1667, 0.4311], ["Si", 0.8333, 0.5, 0.4311], ["Si", 0.0, 0.8333, 0.4311], ["Si", 0.0, 0.3333, 0.4311], ["C", 1.0, 0.5, 0.4175], ["C", 0.1667, 0.8333, 0.4175], ["C", 0.0, 0.0, 0.4175], ["C", 0.1667, 0.3333, 0.4175], ["C", 0.3333, 0.6667, 0.4175], ["C", 0.3333, 0.1667, 0.4175], ["C", 0.5, 0.5, 0.4175], ["C", 0.6667, 0.8333, 0.4175], ["C", 0.5, 1.0, 0.4175], ["C", 0.6667, 0.3333, 0.4175], ["C", 0.8333, 0.6667, 0.4175], ["C", 0.8333, 0.1667, 0.4175], ["Si", 1.0, 0.5, 0.3764], ["Si", 0.1667, 0.8333, 0.3764], ["Si", 0.0, 0.0, 0.3764], ["Si", 0.1667, 0.3333, 0.3764], ["Si", 0.3333, 0.6667, 0.3764], ["Si", 0.3333, 0.1667, 0.3764], ["Si", 0.5, 0.5, 0.3764], ["Si", 0.6667, 0.8333, 0.3764], ["Si", 0.5, 1.0, 0.3764], ["Si", 0.6667, 0.3333, 0.3764], ["Si", 0.8333, 0.6667, 0.3764], ["Si", 0.8333, 0.1667, 0.3764], ["C", 0.1667, 0.6667, 0.3627], ["C", 0.3333, 0.0, 0.3627], ["C", 0.1667, 0.1667, 0.3627], ["C", 0.3333, 0.5, 0.3627], ["C", 0.5, 0.8333, 0.3627], ["C", 0.5, 0.3333, 0.3627], ["C", 0.6667, 0.6667, 0.3627], ["C", 0.8333, 0.0, 0.3627], ["C", 0.6667, 0.1667, 0.3627], ["C", 0.8333, 0.5, 0.3627], ["C", 0.0, 0.8333, 0.3627], ["C", 0.0, 0.3333, 0.3627], ["H", 0.1667, 0.6667, 0.3395], ["H", 0.3333, 0.0, 0.3395], ["H", 0.1667, 0.1667, 0.3395], ["H", 0.3333, 0.5, 0.3395], ["H", 0.5, 0.8333, 0.3395], ["H", 0.5, 0.3333, 0.3395], ["H", 0.6667, 0.6667, 0.3395], ["H", 0.8333, 0.0, 0.3395], ["H", 0.6667, 0.1667, 0.3395], ["H", 0.8333, 0.5, 0.3395], ["H", 0.0, 0.8333, 0.3395], ["H", 0.0, 0.3333, 0.3395], ["Si", 0.998, 0.4999, 0.0007], ["Si", 0.163, 0.8321, 0.999], ["Si", 0.9998, 0.9985, 0.999], ["Si", 0.1642, 0.3333, 0.0005], ["Si", 0.3323, 0.6684, 0.0024], ["Si", 0.333, 0.1752, 0.0001], ["Si", 0.4953, 0.5015, 0.0018], ["Si", 0.6655, 0.8336, 0.9995], ["Si", 0.4973, 0.9996, 0.0003], ["Si", 0.6638, 0.3363, 0.0004], ["Si", 0.831, 0.6673, 0.0012], ["Si", 0.8341, 0.1688, 0.9971], ["C", 0.1652, 0.6676, 0.014], ["C", 0.3312, 0.0025, 0.0125], ["C", 0.1637, 0.1672, 0.0136], ["C", 0.33, 0.5007, 0.0146], ["C", 0.4994, 0.8346, 0.0142], ["C", 0.4996, 0.3366, 0.0148], ["C", 0.6649, 0.6684, 0.0142], ["C", 0.8327, 0.0012, 0.0121], ["C", 0.6658, 0.1681, 0.0119], ["C", 0.8324, 0.5005, 0.0139], ["C", 0.9984, 0.8327, 0.0135], ["C", 0.9973, 0.3327, 0.0136], ["Si", 0.1662, 0.6669, 0.0548], ["Si", 0.3327, 0.0004, 0.0541], ["Si", 0.1657, 0.1666, 0.0545], ["Si", 0.3325, 0.4998, 0.0552], ["Si", 0.5001, 0.8335, 0.055], ["Si", 0.5, 0.3336, 0.0551], ["Si", 0.6666, 0.6674, 0.0549], ["Si", 0.8334, 0.0005, 0.0538], ["Si", 0.6668, 0.167, 0.054], ["Si", 0.8333, 0.4999, 0.0548], ["Si", 0.9998, 0.8332, 0.0545], ["Si", 0.9991, 0.3325, 0.0544], ["C", 0.1667, 0.5, 0.0682], ["C", 0.3333, 0.8333, 0.0682], ["C", 0.1667, 1.0, 0.0682], ["C", 0.3333, 0.3333, 0.0682], ["C", 0.5, 0.6667, 0.0682], ["C", 0.5, 0.1667, 0.0682], ["C", 0.6667, 0.5, 0.0682], ["C", 0.8333, 0.8333, 0.0682], ["C", 0.6667, 1.0, 0.0682], ["C", 0.8333, 0.3333, 0.0682], ["C", 0.0, 0.6667, 0.0682], ["C", 0.0, 0.1667, 0.0682], ["Si", 0.1667, 0.5, 0.1094], ["Si", 0.3333, 0.8333, 0.1094], ["Si", 0.1667, 1.0, 0.1094], ["Si", 0.3333, 0.3333, 0.1094], ["Si", 0.5, 0.6667, 0.1094], ["Si", 0.5, 0.1667, 0.1094], ["Si", 0.6667, 0.5, 0.1094], ["Si", 0.8333, 0.8333, 0.1094], ["Si", 0.6667, 1.0, 0.1094], ["Si", 0.8333, 0.3333, 0.1094], ["Si", 0.0, 0.6667, 0.1094], ["Si", 0.0, 0.1667, 0.1094], ["C", 0.1667, 0.6667, 0.1231], ["C", 0.3333, 0.0, 0.1231], ["C", 0.1667, 0.1667, 0.1231], ["C", 0.3333, 0.5, 0.1231], ["C", 0.5, 0.8333, 0.1231], ["C", 0.5, 0.3333, 0.1231], ["C", 0.6667, 0.6667, 0.1231], ["C", 0.8333, 0.0, 0.1231], ["C", 0.6667, 0.1667, 0.1231], ["C", 0.8333, 0.5, 0.1231], ["C", 0.0, 0.8333, 0.1231], ["C", 0.0, 0.3333, 0.1231], ["Si", 0.1667, 0.6667, 0.164], ["Si", 0.3333, 0.0, 0.164], ["Si", 0.1667, 0.1667, 0.164], ["Si", 0.3333, 0.5, 0.164], ["Si", 0.5, 0.8333, 0.164], ["Si", 0.5, 0.3333, 0.164], ["Si", 0.6667, 0.6667, 0.164], ["Si", 0.8333, 0.0, 0.164], ["Si", 0.6667, 0.1667, 0.164], ["Si", 0.8333, 0.5, 0.164], ["Si", 0.0, 0.8333, 0.164], ["Si", 0.0, 0.3333, 0.164], ["C", 1.0, 0.5, 0.1776], ["C", 0.1667, 0.8333, 0.1776], ["C", 0.0, 0.0, 0.1776], ["C", 0.1667, 0.3333, 0.1776], ["C", 0.3333, 0.6667, 0.1776], ["C", 0.3333, 0.1667, 0.1776], ["C", 0.5, 0.5, 0.1776], ["C", 0.6667, 0.8333, 0.1776], ["C", 0.5, 1.0, 0.1776], ["C", 0.6667, 0.3333, 0.1776], ["C", 0.8333, 0.6667, 0.1776], ["C", 0.8333, 0.1667, 0.1776], ["Si", 1.0, 0.5, 0.2187], ["Si", 0.1667, 0.8333, 0.2187], ["Si", 0.0, 0.0, 0.2187], ["Si", 0.1667, 0.3333, 0.2187], ["Si", 0.3333, 0.6667, 0.2187], ["Si", 0.3333, 0.1667, 0.2187], ["Si", 0.5, 0.5, 0.2187], ["Si", 0.6667, 0.8333, 0.2187], ["Si", 0.5, 1.0, 0.2187], ["Si", 0.6667, 0.3333, 0.2187], ["Si", 0.8333, 0.6667, 0.2187], ["Si", 0.8333, 0.1667, 0.2187], ["C", 0.1667, 0.6667, 0.2324], ["C", 0.3333, 0.0, 0.2324], ["C", 0.1667, 0.1667, 0.2324], ["C", 0.3333, 0.5, 0.2324], ["C", 0.5, 0.8333, 0.2324], ["C", 0.5, 0.3333, 0.2324], ["C", 0.6667, 0.6667, 0.2324], ["C", 0.8333, 0.0, 0.2324], ["C", 0.6667, 0.1667, 0.2324], ["C", 0.8333, 0.5, 0.2324], ["C", 0.0, 0.8333, 0.2324], ["C", 0.0, 0.3333, 0.2324], ["H", 0.1667, 0.6667, 0.2556], ["H", 0.3333, 0.0, 0.2556], ["H", 0.1667, 0.1667, 0.2556], ["H", 0.3333, 0.5, 0.2556], ["H", 0.5, 0.8333, 0.2556], ["H", 0.5, 0.3333, 0.2556], ["H", 0.6667, 0.6667, 0.2556], ["H", 0.8333, 0.0, 0.2556], ["H", 0.6667, 0.1667, 0.2556], ["H", 0.8333, 0.5, 0.2556], ["H", 0.0, 0.8333, 0.2556], ["H", 0.0, 0.3333, 0.2556], ["O", 0.026, 0.3908, 0.8592], ["O", 0.5185, 0.982, 0.8557], ["O", 0.6626, 0.3575, 0.9645], ["O", 0.3393, 0.1992, 0.9654], ["Al", 0.3603, 0.9455, 0.6571], ["Al", 0.5706, 0.0084, 0.8925], ["O", 0.6455, 0.8274, 0.964], ["Al", 0.9147, 0.0835, 0.7869], ["La", 0.9741, 0.7391, 0.9231], ["O", 0.2172, 0.1548, 0.9028], ["O", 0.1968, 0.941, 0.8185], ["La", 0.1377, 0.4379, 0.6677], ["O", 0.2244, 0.7181, 0.7068], ["O", 0.361, 0.2603, 0.8308], ["O", 0.294, 0.6776, 0.8289], ["O", 0.8273, 0.1834, 0.6308], ["O", 0.2259, 0.9022, 0.7532], ["O", 0.3907, 0.5195, 0.8726], ["La", 0.2025, 0.6481, 0.8782], ["O", 0.3377, 0.1716, 0.6299], ["La", 0.7818, 0.3195, 0.7782], ["O", 0.8126, 0.6527, 0.9655], ["O", 0.978, 0.1938, 0.6919], ["La", 0.5123, 0.8045, 0.7144], ["O", 0.7374, 0.489, 0.727], ["O", 0.0217, 0.1596, 0.8185], ["O", 0.5064, 0.6343, 0.6833], ["O", 0.4961, 0.5038, 0.9663], ["O", 0.9398, 0.5302, 0.9061], ["La", 0.6371, 0.7114, 0.8842], ["O", 0.9285, 0.4607, 0.6838], ["Al", 0.4945, 0.8269, 0.9495], ["O", 0.3267, 0.6705, 0.7613], ["O", 0.7491, 0.9503, 0.7256], ["Al", 0.9398, 0.4672, 0.8379], ["O", 0.0189, 0.516, 0.6307], ["O", 0.2046, 0.4482, 0.721], ["O", 0.4982, 0.9604, 0.6818], ["O", 0.2009, 0.8609, 0.8956], ["O", 0.9978, 0.8033, 0.709], ["La", 0.9827, 0.6846, 0.6624], ["La", 0.2953, 0.1236, 0.78], ["La", 0.8266, 0.1495, 0.8462], ["O", 0.0223, 0.6527, 0.8436], ["O", 0.5252, 0.1378, 0.9043], ["La", 0.4924, 0.4078, 0.7141], ["O", 0.7317, 0.6259, 0.8525], ["O", 0.5478, 0.6128, 0.7444], ["O", 0.3322, 0.6687, 0.9652], ["O", 0.0059, 0.9807, 0.6318], ["O", 0.205, 0.8386, 0.6318], ["O", 0.7551, 0.3377, 0.833], ["Al", 0.8686, 0.1357, 0.723], ["O", 0.7518, 0.0874, 0.7946], ["O", 0.5768, 0.3261, 0.6692], ["La", 0.9168, 0.8161, 0.8287], ["O", 0.3196, 0.3279, 0.6759], ["La", 0.9592, 0.0845, 0.9252], ["Al", 0.1661, 0.5079, 0.9514], ["O", 0.157, 0.3139, 0.6301], ["La", 0.2306, 0.4053, 0.8293], ["Al", 0.6487, 0.5104, 0.9517], ["O", 0.4986, 0.4967, 0.6294], ["Al", 0.8677, 0.4417, 0.7189], ["La", 0.1172, 0.094, 0.6732], ["Al", 0.4131, 0.5667, 0.7707], ["La", 0.699, 0.1928, 0.6683], ["O", 0.9007, 0.9157, 0.7828], ["O", 0.8408, 0.1773, 0.9616], ["Al", 0.4394, 0.331, 0.6498], ["O", 0.196, 0.4933, 0.9159], ["O", 0.4963, 0.6054, 0.8048], ["Al", 0.1711, 0.3017, 0.7436], ["O", 0.2501, 0.9671, 0.6835], ["O", 0.4992, 0.0304, 0.63], ["O", 0.0098, 0.5023, 0.9649], ["O", 0.4913, 0.84, 0.9118], ["O", 0.0055, 0.9905, 0.9638], ["O", 0.652, 0.8124, 0.6309], ["O", 0.2752, 0.3843, 0.7754], ["La", 0.6005, 0.45, 0.8202], ["O", 0.6253, 0.5139, 0.9152], ["La", 0.5322, 0.8392, 0.8161], ["La", 0.821, 0.7341, 0.7478], ["La", 0.3215, 0.0297, 0.935], ["Al", 0.1833, 0.5894, 0.7344], ["La", 0.3221, 0.0646, 0.8597], ["O", 0.0062, 0.4494, 0.8035], ["La", 0.349, 0.3905, 0.9165], ["O", 0.7635, 0.1037, 0.8974], ["O", 0.17, 0.3532, 0.9648], ["O", 0.727, 0.8856, 0.8439], ["La", 0.1348, 0.7034, 0.7949], ["O", 0.2547, 0.2051, 0.7325], ["O", 0.8463, 0.6304, 0.7917], ["Al", 0.5109, 0.6598, 0.6466], ["O", 0.8767, 0.8717, 0.9028], ["O", 0.8166, 0.6464, 0.6301], ["O", 0.3491, 0.6512, 0.6321], ["O", 0.987, 0.1911, 0.7544], ["Al", 0.1839, 0.8605, 0.7163], ["O", 0.4897, 0.9781, 0.9644], ["O", 0.0056, 0.5294, 0.7457], ["La", 0.7857, 0.3177, 0.9238], ["O", 0.1578, 0.8252, 0.9637], ["O", 0.7858, 0.2471, 0.7248], ["O", 0.5425, 0.2748, 0.7795]]}, "definitions": "The barrier for holes is the channel's valence edge less the insulator's, and that for electrons is the insulator's conduction edge less the channel's. By our own rule, the glass's valence edge passes over one filled level for every 20 anions, which in oxides usually puts it 0.2 to 0.7 eV under the highest, and with nitrogen can put it further. Its conduction edge passes over up to as many empty levels that are spread over fewer than ten atoms.", "run_times": ["r²SCAN and HSE06 on the channel's crystal (8 atoms): 8 s on 16 vCPUs (Intel Xeon).", "melt, quench and vibrations of the glass with PET-MAD, 6 runs (100 atoms): 806 to 864 s each on 4 vCPUs (Intel Xeon).", "r²SCAN relaxation of the glass in the DFT code, 6 runs (100 atoms): 93 to 363 s each on 16 vCPUs (AMD EPYC, Intel Xeon).", "levels of the glass in the DFT code, once with HSE06 and twice with dielectric-dependent PBE0, 6 runs (100 atoms): 216 to 385 s each on 16 vCPUs (AMD EPYC).", "melt and quench of the insulator on the channel with PET-MAD, 10 runs (275 atoms): 606 to 1,588 s each on 16 vCPUs (AMD EPYC, Intel Xeon).", "r²SCAN relaxation of the stack in the DFT code, 10 runs (371 atoms): 227 to 747 s each on 16 vCPUs (AMD EPYC, Intel Xeon)."]}